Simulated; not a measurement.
{"formula": "La2O2(O2)", "space_group": "C2/m", "property": "spin–orbit splittings at the band edges", "method": {"name": "r²SCAN with spin–orbit coupling", "program": "dft", "known_error": "In our tests on 11 semiconductors with no atom heavier than tellurium, r²SCAN's split-off energies were typically 5% under the measured ones (in Carrier and Wei, arXiv:cond-mat/0403409), while its gaps are usually too narrow, and its spin splittings have had only one test against measurement (Sakano et al., arXiv:1205.3005)."}, "notes": ["The bands, and so the gap, were made self-consistent with spin–orbit coupling, with no atom moved.", "The crystal has an inversion, which with time reversal keeps every level twofold, so no band's spins are split.", "Coordinates of k are in the reciprocal axes of the conventional cell.", "The remaining notes are on the crystal's structure and ground state.", "The gap in r²SCAN is typically 20 to 30% too narrow, by our tests."], "values": {"r²SCAN_gap_without_the_coupling_eV": 3.96, "r²SCAN_gap_with_the_coupling_eV": 3.96, "valence_top_at": "near k = (0.7, 0, 0.37)", "conduction_bottom_at": "near k = (0.15, 0, −0.35)", "valence_spin_splitting_meV": 0, "valence_spin_splitting_coefficient_α_eV_Å": 0, "conduction_spin_splitting_meV": 0, "conduction_spin_splitting_coefficient_α_eV_Å": 0}, "structure": {"cell": {"a": 6.811, "b": 4.126, "c": 6.683, "beta": 97.82}, "sites": [["La", "4i", 0.2008, 0, 0.2312], ["O", "4i", 0.1532, 0, 0.8614], ["O", "4i", 0.4271, 0, 0.5729]], "relaxed_in": "r²SCAN", "starting_structure": "a calculated one from the Open Quantum Materials Database"}, "ground_state": {"method": "r²SCAN", "program": "dft", "energy_above_hull_meV_per_atom": 0, "magnetic_order": "none"}, "notes_on_the_results": {"notes": ["Without the coupling, neither edge is a threefold level that lies clear of the other bands, so no split-off energy is given."]}, "run_times": {"this_property": ["r²SCAN+SOC single point with band energies (6 atoms, 108 k-points, with a search for the band edges): 68 s on 16 vCPUs (AMD EPYC)."]}}